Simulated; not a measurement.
{"formula": "ZrSnS2", "space_group": "P6_3/mmc", "property": "optical response and colour of a metal", "method": {"name": "r²SCAN", "program": "dft", "known_error": "In our tests on 21 metals, its reflectance near 633 nm missed the measured one by 4 percentage points in the median, but by 19 to 28 in copper, TiN and AuAl₂, and in an earlier test by 38 in VN."}, "notes": ["The spectrum is that of independent particles, without local fields or spin–orbit coupling. The free electrons' damping isn't calculated, but taken as 0.1 eV. The transitions between bands are smeared by 0.1 eV, and their lifetimes, which would smooth peaks and dips, are left out.", "A reflectance is a flat surface's at normal incidence, and the colour is that of its mirror reflection in daylight. They and ε are means over polarisations. The film is free-standing and has that mean ε, and the sunlight is AM1.5G. The sphere is far smaller than the wavelength, and a value for a range is a mean over photon energy. The dip is the lowest clear local minimum from 390 to 750 nm, and its place is only rough.", "These are the figures of the magnetic order that is given, and can change much with that order. The plasma energy and colour can be far off if the moments are false.", "The lowest plasmon is taken as the first energy at which ε₁ rises through zero with an ε₂ under 2, or under 5 if that zero is sharp. The strongest peak of energy loss can lie far higher. Over 8 eV ε₁ often grazes zero, so the plasmon can be many eV wide, and another zero could have counted. Its energy hasn't been tested against measurement.", "The remaining notes are on the crystal's structure and ground state.", "r²SCAN can give a metal moments that are too large, or that the real one lacks, and can choose the wrong order."], "caution": "The crystal's structure or ground state is in some doubt; see the notes after the results.", "structure": {"cell": {"a": 3.529, "c": 17.553}, "sites": [["Zr", "2c", "1/3", "2/3", 0.25], ["Sn", "2a", 0, 0, 0], ["S", "4e", 0, 0, 0.1597]], "relaxed_in": "r²SCAN", "starting_structure": "a calculated one from the Alexandria database"}, "values": {"unscreened_plasma_energy_of_free_electrons_eV": 4.05, "least_unscreened_plasma_energy_over_polarisations_eV": 2.27, "polarisation_of_plasmon_and_onset": "across c", "lowest_plasmon_eV": 18.48, "interband_onset_eV": null, "reflectance_percent": {"450 nm": 36, "550 nm": 34, "633 nm": 43, "650 nm": 45}, "permittivity_at_633_nm": {"ε1": 1.6, "ε2": 7.9}, "dip_in_reflectance": {"wavelength_nm": 520, "reflectance_percent": 32}, "interband_ε2": {"0.5 eV": 11, "0.75 eV": 11, "1 eV": 18, "1.25 eV": 10, "1.5 eV": 9.1, "2 eV": 7.6, "3 eV": 7.8, "5 eV": 9.3}, "colour_CIELAB": {"L*": 66, "a*": 9, "b*": 0, "C*": 9}, "sunlight_absorbed_by_an_opaque_piece_percent": 53, "daylight_through_a_10_nm_film_percent": 50, "width_of_hyperbolic_range_eV": 0.0, "absorption_of_a_small_sphere_in_water_um2_per_um3": {"400 to 700 nm": 22, "700 to 1350 nm": 7.8}, "mean_interband_ε2_from_800_to_2500_nm": 12}, "ground_state": {"method": "r²SCAN", "program": "dft", "energy_above_hull_meV_per_atom": 132, "magnetic_order": "ferromagnetic", "kind_of_order_is_decided_in_this_method": false}, "notes_on_the_results": {"notes": ["The free electrons' plasma energy is 4.05 eV (4.7 across c and 2.3 along c). The plasmon is given for light polarised across c, where the crystal conducts best. That polarisation's ε₁ first rises through zero at 2.21 eV, but with an ε₂ of 6.4 that is too damped to count as a plasmon. The lowest zero that is sharp, or has little loss, is the plasmon at 18.48 eV.", "Up to 8 eV, the mean ε₂ of the transitions between bands has local peaks of 18 at 1.0 eV and 11 at 5.2 eV. For light polarised across c, the ε₂ of the transitions between bands is already over 1 at 0.3 eV, the lowest energy that is looked at, so no onset is given. A clear window, in which it stays under 1 just above the plasmon, is looked for only where the plasmon lies under 5 eV.", "At 633 nm, by axis, ε is −2.7 + 7.0i across c and 10 + 9.7i along c. Depending on the polarisation, it reflects 46% across c and 37% along c, a contrast of 10 points by the unrounded values.", "Between 0.5 and 5 eV, a small sphere of it in water absorbs with its most prominent peak at 3.60 eV, where its cross-section for each volume is 38 μm² per μm³ and ε is 0.26 + 4.6i for the polarisation that absorbs most. The sphere's plasmon needs ε₁ near −3.5 and a small ε₂.", "From 0.52 eV to 2.20 eV, ε₁ is negative for one polarisation and positive for another, and that is the widest of several such stretches. But to count as hyperbolic it has to be larger in size than ε₂ in both, and no such range is 0.05 eV wide. Within that stretch it comes nearest at 1.24 eV, where ε is −13 + 15i across c and 9.7 + 4.7i along c.", "The remaining notes are on the crystal's structure and ground state.", "The magnetic order is undecided, since the lowest states are too close to rank with confidence."]}, "run_times": {"this_property": ["r²SCAN single point with independent-particle optics (8 atoms, 784 k-points, 104 bands, k·p interpolation between the k-points, spin-polarised): 2.1 min on 4 vCPUs (Intel Xeon)."]}}